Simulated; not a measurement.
{"formula": "KGaS2", "space_group": "C2/c", "property": "effective masses", "method": {"name": "r²SCAN without spin–orbit coupling or phonons, as the bare bands' conductivity masses, averaged over each edge's carriers at 300 K", "program": "The DFT code and BoltzTraP2 26.3.1", "known_error": "In our tests against HSE06 with spin–orbit coupling, r²SCAN's mean masses were 8% off for the electrons of 12 semiconductors and 13% off for the holes of nine, which were mostly too light."}, "notes": ["A carrier's mass is the harmonic mean over directions.", "The distance to the next band is the least at one k-point, among the states within 0.1 eV of the edge.", "Values are capped at 50 mₑ. A heavier mass is only rough, and the interpolation's noise can make it far too light.", "The remaining notes are on the crystal's structure and ground state.", "The gap in r²SCAN is typically 20 to 30% too narrow, by our tests."], "caution": "The crystal's structure or ground state is in some doubt; see the notes after the results.", "values": {"electron_mass_mₑ": 0.34, "electron_masses_by_direction_mₑ": {"at 2° from the normal to the ab plane": 0.53, "across that direction": 0.29}, "electron_density_of_states_mass_mₑ": 0.34, "effective_density_of_conduction_states_at_300_K_per_cm3": 4.9e+18, "conduction_bottom_at": "Γ", "distance_to_the_next_conduction_band_eV": 0.3, "hole_mass_mₑ": 2.1, "hole_masses_by_direction_mₑ": {"along a": 1.4, "along b": 1.4, "normal to the ab plane": "over 50"}, "hole_density_of_states_mass_mₑ": 3.8, "effective_density_of_valence_states_at_300_K_per_cm3": 1.9e+20, "valence_top_at": "Γ", "distance_to_the_next_valence_band_eV": 0.0}, "structure": {"cell": {"a": 10.455, "b": 10.455, "c": 14.838, "beta": 100.17}, "sites": [["K", "8f", 0.0358, 0.1875, 0.3899], ["K", "8f", 0.2152, 0.4383, 0.1107], ["Ga", "8f", 0.1018, 0.189, 0.6632], ["Ga", "8f", 0.1451, 0.4359, 0.8372], ["S", "4e", 0, 0.4328, 0.25], ["S", "4e", 0, 0.9425, 0.25], ["S", "8f", 0.045, 0.3125, 0.932], ["S", "8f", 0.2055, 0.0628, 0.5715], ["S", "8f", 0.2451, 0.1878, 0.2495]], "relaxed_in": "r²SCAN", "starting_structure": "a calculated one from the Materials Project"}, "ground_state": {"method": "r²SCAN", "program": "dft", "energy_above_hull_meV_per_atom": 0, "magnetic_order": "none"}, "notes_on_the_results": {"notes": ["Holes, whose edge lies at Γ: 1.43 mₑ along a, 1.43 along b and over 130 normal to the ab plane, with a harmonic mean of 2.13. Their density-of-states mass, with all bands and valleys, is 3.82 mₑ. Two bands meet at the edge, to within 5 meV.", "The remaining notes are on the crystal's structure and ground state.", "Learned potentials relaxed some other structures of this formula and put them higher, and DFT didn't calculate them, so one may still be lower."]}, "run_times": {"this_property": ["r²SCAN single point with band energies, 6 runs (32 atoms, 16 k-points): from 16 s (bands at 23 k-points) to 93 s (bands at 320 k-points) on 16 vCPUs (AMD EPYC), summing to 6.4 min.", "r²SCAN single point with band energies (32 atoms, 16 k-points, bands at 1 k-point): 25 s on 4 vCPUs (AMD EPYC).", "BoltzTraP2, band interpolation and Boltzmann transport (32 atoms, 13 bands, 549 irreducible k-points): 10 s on 4 vCPUs (AMD EPYC).", "Together these used 1.8 vCPU-hours."]}}